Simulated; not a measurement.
{"formula": "Ca2LuRuO6", "space_group": "P2_1/c", "property": "band gap", "method": {"name": "HSE06, without phonons or spin–orbit coupling", "program": "dft", "known_error": "In our one test on a magnet of a 4d or 5d metal HSE06's gap was about 2 eV wider than the measured one, and in 44 magnetic insulators of 3d metals it missed by 0.7 eV on average."}, "notes": ["Coordinates of k are in the reciprocal axes of the conventional cell.", "The remaining notes are on the crystal's structure and ground state.", "r²SCAN can choose the wrong magnetic order, or give one to a crystal that really has none."], "caution": "The crystal's structure or ground state is in some doubt; see the notes after the results.", "structure": {"cell": {"a": 5.507, "b": 5.71, "c": 9.599, "beta": 124.59}, "sites": [["Ca", "4e", 0.2649, 0.056, 0.7494], ["Lu", "2a", 0, 0, 0], ["Ru", "2d", 0.5, 0, 0.5], ["O", "4e", 0.1609, 0.0386, 0.2651], ["O", "4e", 0.2659, 0.6888, 0.0523], ["O", "4e", 0.3746, 0.2156, 0.0578]], "relaxed_in": "r²SCAN", "starting_structure": "a calculated one from the Open Quantum Materials Database"}, "values": {"band_gap_eV": 2.45, "gap_type": "indirect", "valence_top_at": "zone-boundary point k = (0.5, 0.5, 0)", "conduction_bottom_at": "zone-boundary point k = (0, 0, 0.5)", "least_direct_gap_eV": 2.62, "least_direct_gap_at": "zone-boundary point k = (0, 0, 0.5)"}, "ground_state": {"method": "r²SCAN", "program": "dft", "energy_above_hull_meV_per_atom": 0, "band_gap_eV": 1.16, "magnetic_order": "antiferromagnetic"}, "notes_on_the_results": {"notes": ["The remaining notes are on the crystal's structure and ground state.", "Learned potentials relaxed some other structures of this formula and put them higher, and DFT didn't calculate them, so one may still be lower.", "The ground state leaves out spin–orbit coupling, which is strong on Ru, and can change or remove the moments, and with them the order and any gap."]}, "run_times": {"this_property": ["HSE06 single point with band energies (20 atoms, 36 k-points, bands at 8 k-points, spin-polarised): 79 s on 16 vCPUs (AMD EPYC)."]}}